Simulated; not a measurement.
{"material": "HfPt₃ on 6H-SiC(000-1)", "family": "contacts to silicon carbide", "design": {"semiconductor": "6H-SiC", "face": "(000-1)", "contact": "HfPt3"}, "name": "HfPt₃ on 6H-SiC(000-1)", "semiconductor": "6H-SiC", "semiconductor_face": "(000-1)", "contact": "HfPt3", "contact_structure": "relaxed from COD 1523507", "contact_space_group": "P6_3/mmc", "spin": "none, so any magnetic order is left out", "terminating_element": null, "segregated_element": null, "method": "Periodic cells of alternating semiconductor and contact, each with two interfaces and its own orientation of the contact, which takes the strain. The learned potential PET-MAD chose each cell's endings and arrangement. Our DFT code then relaxed all but the semiconductor's middle in r²SCAN (PAW, 480 eV). A barrier joins r²SCAN's Fermi level to the bulk's HSE06 band edges through the electrostatic potential in that middle, with spin–orbit coupling in the valence edge. It is the named face's, and the interface energy is the mean of that face's and the opposite one's. The interface energy is against the bulk semiconductor and the strained contact, whose strain energy is the learned potential's, at the chemical potentials given, which are in the middle of any range that is left free, and against the pure element for any added atoms. That with no reservoir has each cell at the potentials that favour it least, of those that the two crystals allow. A relaxation has settled once its forces are under 0.12 eV/Å and the next step promises under 0.03 eV, or once they are under 0.35 eV/Å and two steps have gained under 0.03 eV.", "check_against_measurements": {"summary": "This method failed its comparison with measurements on such contacts. Against 8 published barriers of cleanly laid or reacted contacts on bare 6H-SiC, it was 0.39 eV off (root mean square), and 0.18 eV too high on average. Seven more, on oxygen-covered 3C-SiC, were 0.71 eV too low. Over all 15, the difference between two contacts was 0.51 eV off, which is worse than the 0.41 eV of predicting none, and had the right sign in only 12 of 23 pairs that differ by 0.2 eV or more. Most compounds, and interface energies, are unchecked. The calculated gaps are 0.11 to 0.14 eV under the measured ones in Hara's thesis (Kyoto University). So these values are this method's, and aren't known to be a real contact's.", "properties": {}}, "notes": ["with one cell, the barrier is that of the arrangement found, and another search could give a different one", "on this polar face the barrier is rough, as the potential's slope in the semiconductor's middle is followed in a straight line to the face", "every interface is clean and at 0 K; the search lets the outer 3 to 4 Å of each crystal mix, which for a reactive metal can take up most or all of the contact, as that may be only 11 Å thick", "the search is short and can miss the lowest arrangement, and the barriers have no image lowering or band bending", "the k-mesh is shifted to leave out the zone's centre, so states at a band's very edge aren't sampled; a negative barrier means that the Fermi level lies in the band, and its size is rough", "VASP supplied the band edges' small steps from the k-mesh to the true extrema, and the spin–orbit shift", "the search could add or remove outer atoms, so the element that meets the contact needn't be the one that usually ends this face"], "electron_barrier_eV": 1.03, "hole_barrier_eV": 1.88, "hse06_band_gap_eV": 2.91, "interface_energy_J_per_m2": 1.5, "interface_energy_with_no_reservoir_J_per_m2": 2.53, "values_are": "means over the cells", "cells_without_a_result": 0, "barrier_standard_error_eV": 0.27, "barrier_standard_error_is": "from the 0.27 eV by which such a contact's cells usually scatter", "chemical_potentials_against_the_elements_eV": {"Si": -0.36, "C": -0.36, "Hf": -2.3, "Pt": -0.77}, "cells": [{"contact_face": "(10-10)", "contact_strains_percent": [-0.3, -5.9], "area_angstrom2": 49.2, "formula": "C48Hf9Pt32Si55", "electron_barrier_eV": 1.03, "hole_barrier_eV": 1.88, "interface_energy_J_per_m2": 1.5, "rough_electron_barrier_at_the_opposite_face_eV": 1.51, "k_mesh": [6, 4, 1], "largest_force_eV_per_angstrom": 0.107, "relaxation_settled": true, "thickest_mixed_layer_angstrom": 0.4, "contact_atoms": 41, "contact_atoms_over_3.6_angstrom_from_the_semiconductors": 23, "structure_from_the_learned_potential": {"lattice_angstrom": [[4.615, 2.664, 0.0], [-4.615, 7.993, 0.0], [-0.616, 4.42, 35.933]], "species": ["Pt", "Pt", "Hf", "Pt", "Pt", "Si", "Pt", "Pt", "Pt", "Pt", "Si", "Si", "Si", "Si", "Si", "Si", "C", "C", "C", "C", "C", "C", "Si", "Si", "Si", "Si", "Si", "Si", "C", "C", "C", "C", "C", "C", "Si", "Si", "Si", "Si", "Si", "Si", "C", "C", "C", "C", "C", "C", "Si", "Si", "Si", "Si", "Si", "Si", "C", "C", "C", "C", "C", "C", "Si", "Si", "Si", "Si", "Si", "Si", "C", "C", "C", "C", "C", "C", "Si", "Si", "Si", "Si", "Si", "Si", "C", "C", "C", "C", "C", "C", "Si", "Si", "Si", "Si", "Si", "Si", "C", "C", "C", "C", "C", "C", "Si", "Si", "Si", "Si", "Si", "Si", "C", "C", "C", "C", "C", "C", "Si", "Si", "Si", "Si", "Si", "Si", "Pt", "Pt", "Pt", "Pt", "Hf", "Pt", "Pt", "Pt", "Pt", "Hf", "Pt", "Pt", "Pt", "Pt", "Hf", "Hf", "Pt", "Pt", "Hf", "Pt", "Pt", "Pt", "Pt", "Pt", "Pt", "Hf", "Pt", "Pt", "Pt", "Pt", "Hf", "Hf"], "cartesian_positions_angstrom": [[1.152, 4.234, -14.946], [-1.181, 2.883, -14.846], [0.088, 8.944, -13.835], [0.067, 6.524, -12.786], [2.598, 2.141, -12.781], [0.06, 3.6, -12.875], [-2.462, 7.471, -12.79], [0.002, 1.232, -12.73], [-2.017, 4.736, -12.728], [2.071, 4.76, -12.5], [3.04, 1.798, -10.465], [-0.001, 7.066, -10.467], [-3.036, 7.13, -10.474], [0.002, 1.728, -10.39], [-1.582, 4.468, -10.392], [1.572, 4.461, -10.286], [0.005, 8.887, -9.899], [-0.014, 3.547, -9.8], [-1.538, 6.232, -9.751], [-3.066, 8.877, -9.75], [3.085, 3.533, -9.697], [1.524, 6.238, -9.697], [0.006, 8.888, -7.938], [-1.538, 6.227, -7.872], [-3.069, 8.879, -7.872], [-0.01, 3.549, -7.879], [3.082, 3.542, -7.835], [1.532, 6.23, -7.836], [-1.522, 8.004, -7.263], [-3.083, 5.347, -7.253], [-4.604, 7.982, -7.252], [1.53, 2.662, -7.244], [-0.008, 5.325, -7.245], [3.076, 5.329, -7.236], [-3.081, 5.338, -5.355], [-1.53, 7.998, -5.361], [-1.536, 2.667, -5.346], [-0.003, 5.328, -5.351], [0.005, -0.007, -5.354], [1.535, 2.664, -5.35], [0.0, 8.882, -4.715], [1.541, 0.886, -4.723], [1.537, 6.22, -4.722], [-1.539, 6.221, -4.722], [3.078, 3.55, -4.722], [0.001, 3.554, -4.714], [0.0, 8.882, -2.831], [1.538, 0.888, -2.831], [1.538, 6.217, -2.831], [-1.538, 6.217, -2.831], [3.077, 3.553, -2.831], [0.0, 3.553, -2.831], [-1.538, 9.77, -2.204], [0.0, 1.776, -2.204], [0.0, 7.105, -2.204], [-3.077, 7.105, -2.204], [1.538, 4.441, -2.204], [-1.538, 4.441, -2.204], [-1.538, 9.77, -0.317], [0.0, 1.776, -0.317], [0.0, 7.105, -0.317], [-3.077, 7.105, -0.317], [1.538, 4.441, -0.317], [-1.538, 4.441, -0.317], [-3.077, 5.329, 0.307], [-1.538, 7.993, 0.307], [-1.538, 2.664, 0.307], [0.0, 5.329, 0.307], [0.0, 0.0, 0.307], [1.538, 2.664, 0.307], [-3.077, 5.329, 2.2], [-1.538, 7.993, 2.2], [-1.538, 2.664, 2.2], [0.0, 5.329, 2.2], [0.0, 0.0, 2.2], [1.538, 2.664, 2.2], [-1.538, 9.77, 2.831], [0.0, 1.776, 2.831], [0.0, 7.105, 2.831], [-3.077, 7.105, 2.831], [1.538, 4.441, 2.831], [-1.538, 4.441, 2.831], [-1.54, 9.77, 4.712], [-0.004, 1.775, 4.719], [0.001, 7.102, 4.708], [-3.069, 7.106, 4.716], [1.533, 4.434, 4.714], [-1.538, 4.436, 4.726], [0.003, 8.882, 5.326], [1.537, 0.892, 5.353], [1.527, 6.206, 5.341], [-1.526, 6.217, 5.361], [3.07, 3.55, 5.349], [0.003, 3.547, 5.367], [0.014, 8.89, 7.197], [1.525, 6.2, 7.222], [3.061, 3.549, 7.234], [1.531, 0.899, 7.24], [-1.519, 6.218, 7.256], [0.002, 3.538, 7.267], [-3.076, 5.331, 7.8], [-1.525, 8.021, 7.838], [-4.614, 7.989, 7.839], [3.06, 5.316, 7.841], [1.536, 2.658, 7.919], [0.004, 5.307, 7.937], [-2.856, 5.06, 9.629], [-1.5, 8.269, 9.684], [-1.696, 3.058, 9.682], [4.278, 2.546, 9.687], [1.907, 2.587, 9.817], [-0.161, 5.004, 9.854], [-1.57, 6.451, 11.035], [-3.377, 8.696, 11.124], [0.298, 8.669, 11.129], [1.681, 4.433, 11.272], [-0.341, 2.658, 12.078], [1.806, 6.784, 12.783], [3.769, 2.627, 12.817], [-0.367, 5.261, 12.994], [-2.923, 6.769, 13.564], [-0.618, 7.99, 13.704], [2.8, 4.671, 14.359], [0.598, 3.286, 14.523], [2.819, 2.006, 15.355], [0.602, 6.012, 15.426], [0.514, 0.662, 15.208], [-1.735, 4.688, 15.294], [0.533, 8.68, 16.157], [-1.75, 7.352, 16.163], [1.722, 4.006, 17.018], [-0.603, 2.674, 17.018], [1.702, 1.36, 17.865], [-0.582, 5.329, 17.882], [4.017, 2.688, 17.859], [1.723, 6.662, 17.896], [-0.609, 8.002, 18.607], [-2.902, 6.672, 18.617], [2.892, 4.68, 19.547], [0.551, 3.335, 19.552], [0.538, 0.726, 20.424], [-1.716, 4.623, 20.428], [2.833, 2.068, 20.434], [0.605, 5.932, 20.466]]}, "structure_relaxed_in_r2scan": {"lattice_angstrom": [[4.615, 2.664, 0.0], [-4.615, 7.993, 0.0], [-0.613, 4.427, 35.974]], "species": ["Pt", "Pt", "Hf", "Pt", "Pt", "Si", "Pt", "Pt", "Pt", "Pt", "Si", "Si", "Si", "Si", "Si", "Si", "C", "C", "C", "C", "C", "C", "Si", "Si", "Si", "Si", "Si", "Si", "C", "C", "C", "C", "C", "C", "Si", "Si", "Si", "Si", "Si", "Si", "C", "C", "C", "C", "C", "C", "Si", "Si", "Si", "Si", "Si", "Si", "C", "C", "C", "C", "C", "C", "Si", "Si", "Si", "Si", "Si", "Si", "C", "C", "C", "C", "C", "C", "Si", "Si", "Si", "Si", "Si", "Si", "C", "C", "C", "C", "C", "C", "Si", "Si", "Si", "Si", "Si", "Si", "C", "C", "C", "C", "C", "C", "Si", "Si", "Si", "Si", "Si", "Si", "C", "C", "C", "C", "C", "C", "Si", "Si", "Si", "Si", "Si", "Si", "Pt", "Pt", "Pt", "Pt", "Hf", "Pt", "Pt", "Pt", "Pt", "Hf", "Pt", "Pt", "Pt", "Pt", "Hf", "Hf", "Pt", "Pt", "Hf", "Pt", "Pt", "Pt", "Pt", "Pt", "Pt", "Hf", "Pt", "Pt", "Pt", "Pt", "Hf", "Hf"], "cartesian_positions_angstrom": [[1.173, 4.237, -14.962], [-1.18, 2.877, -14.825], [0.112, 8.951, -13.854], [0.066, 6.516, -12.799], [2.595, 2.134, -12.8], [0.068, 3.595, -12.888], [-2.446, 7.471, -12.725], [0.0, 1.216, -12.742], [-2.024, 4.728, -12.738], [2.071, 4.752, -12.52], [3.033, 1.803, -10.463], [-0.001, 7.059, -10.463], [-3.049, 7.124, -10.447], [-0.006, 1.722, -10.4], [-1.592, 4.467, -10.398], [1.573, 4.464, -10.302], [-0.005, 8.882, -9.89], [-0.015, 3.547, -9.812], [-1.542, 6.228, -9.748], [-3.072, 8.876, -9.749], [3.082, 3.534, -9.688], [1.522, 6.235, -9.687], [0.002, 8.885, -7.928], [-1.539, 6.224, -7.87], [-3.072, 8.88, -7.87], [-0.012, 3.548, -7.888], [3.081, 3.543, -7.836], [1.531, 6.229, -7.836], [-1.526, 8.002, -7.255], [-3.084, 5.346, -7.243], [-4.605, 7.982, -7.244], [1.527, 2.663, -7.24], [-0.008, 5.323, -7.24], [3.075, 5.33, -7.23], [-3.082, 5.338, -5.353], [-1.532, 7.998, -5.358], [-1.536, 2.667, -5.346], [-0.005, 5.326, -5.35], [0.005, -0.008, -5.353], [1.533, 2.663, -5.35], [-0.001, 8.882, -4.711], [1.54, 0.886, -4.719], [1.536, 6.22, -4.72], [-1.54, 6.22, -4.719], [3.078, 3.55, -4.72], [0.0, 3.554, -4.71], [0.0, 8.882, -2.831], [1.538, 0.888, -2.831], [1.538, 6.217, -2.831], [-1.538, 6.217, -2.831], [3.077, 3.553, -2.831], [0.0, 3.553, -2.831], [-1.538, 9.77, -2.204], [0.0, 1.776, -2.204], [0.0, 7.105, -2.204], [-3.077, 7.105, -2.204], [1.538, 4.441, -2.204], [-1.538, 4.441, -2.204], [-1.538, 9.77, -0.317], [0.0, 1.776, -0.317], [0.0, 7.105, -0.317], [-3.077, 7.105, -0.317], [1.538, 4.441, -0.317], [-1.538, 4.441, -0.317], [-3.077, 5.329, 0.307], [-1.538, 7.993, 0.307], [-1.538, 2.664, 0.307], [0.0, 5.329, 0.307], [0.0, 0.0, 0.307], [1.538, 2.664, 0.307], [-3.077, 5.329, 2.2], [-1.538, 7.993, 2.2], [-1.538, 2.664, 2.2], [0.0, 5.329, 2.2], [0.0, 0.0, 2.2], [1.538, 2.664, 2.2], [-1.538, 9.77, 2.831], [0.0, 1.776, 2.831], [0.0, 7.105, 2.831], [-3.077, 7.105, 2.831], [1.538, 4.441, 2.831], [-1.538, 4.441, 2.831], [-1.54, 9.772, 4.714], [-0.004, 1.778, 4.72], [-0.002, 7.106, 4.711], [-3.072, 7.11, 4.72], [1.531, 4.439, 4.715], [-1.541, 4.44, 4.727], [0.003, 8.884, 5.323], [1.536, 0.895, 5.35], [1.524, 6.212, 5.339], [-1.529, 6.221, 5.36], [3.069, 3.554, 5.341], [-0.003, 3.551, 5.359], [0.013, 8.895, 7.195], [1.522, 6.201, 7.224], [3.059, 3.552, 7.228], [1.529, 0.901, 7.241], [-1.524, 6.22, 7.259], [-0.005, 3.539, 7.257], [-3.078, 5.332, 7.804], [-1.524, 8.027, 7.832], [-4.618, 7.989, 7.832], [3.055, 5.32, 7.846], [1.526, 2.666, 7.896], [0.0, 5.304, 7.93], [-2.85, 5.077, 9.638], [-1.483, 8.29, 9.676], [-1.703, 3.049, 9.696], [4.222, 2.555, 9.673], [1.877, 2.603, 9.786], [-0.178, 5.007, 9.853], [-1.564, 6.498, 11.027], [-3.414, 8.699, 11.043], [0.323, 8.678, 11.152], [1.646, 4.43, 11.284], [-0.349, 2.645, 12.089], [1.721, 6.738, 12.815], [3.905, 2.649, 12.865], [-0.469, 5.242, 12.977], [-2.88, 6.728, 13.574], [-0.605, 8.007, 13.715], [2.829, 4.656, 14.352], [0.627, 3.279, 14.499], [2.861, 1.998, 15.352], [0.606, 5.994, 15.394], [0.56, 0.667, 15.228], [-1.731, 4.666, 15.286], [0.547, 8.669, 16.195], [-1.732, 7.342, 16.184], [1.736, 4.009, 17.015], [-0.584, 2.673, 17.012], [1.712, 1.356, 17.874], [-0.574, 5.324, 17.889], [4.027, 2.689, 17.88], [1.732, 6.658, 17.904], [-0.602, 7.997, 18.617], [-2.89, 6.673, 18.647], [2.903, 4.682, 19.547], [0.553, 3.329, 19.532], [0.553, 0.734, 20.465], [-1.7, 4.624, 20.463], [2.85, 2.062, 20.395], [0.605, 5.946, 20.412]]}}], "notes_on_the_results": {"notes": ["the search could add or remove atoms at the chemical potentials given, as if from a reservoir, and the interface energy includes what that gained; had the two crystals been their only source, with pure elements left over, the same cells would give 2.53 J/m², or less if those elements reacted in turn"]}, "run_times": ["structure search with the learned potential PET-MAD, 2 runs (87 to 144 atoms): 571 to 857 s each on 16 vCPUs (AMD EPYC).", "r²SCAN relaxation in our DFT code (144 atoms): 148 s on 16 vCPUs (AMD EPYC).", "r²SCAN single point in our DFT code (144 atoms): 479 s on 16 vCPUs (AMD EPYC)."]}